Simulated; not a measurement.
{"formula": "Ca2Ir3O8", "space_group": "C2/m", "property": "Mössbauer parameters", "of": {"nucleus": "193Ir"}, "method": {"name": "r²SCAN", "program": "dft", "known_error": "These runs use the DFT code's usual PAW data, as the ground state did."}, "notes": ["The hyperfine field rests on the calculated magnetic order, leaves out its orbital and dipolar parts, which can be as large, and isn't given as a value. It has hardly been tested at this nucleus, and may be several times off.", "Spin–orbit coupling is left out, which can move the gradients at and beside Ir. In our tests it moved some heavy elements' by next to nothing, and Bi's in Bi₂Se₃ by over half.", "The gradients are those of the magnetic state, whose order, uneven filling of the orbitals or slight distortion can give a site a gradient or an asymmetry that the structure's symmetry forbids.", "The gradient at Ir depends on how its open d shell is filled, which spin–orbit coupling, left out here, can change. In our tests on four salts of Fe with nearly degenerate d orbitals, the splittings were mostly 1.6 to 3 times too large.", "Where the asymmetry is near 1, the signs and Vzz's axis say little.", "The remaining notes are on the crystal's structure and ground state.", "The magnetic orders were compared without spin–orbit coupling, which is strong on Ir, and can change which is lowest.", "r²SCAN can choose the wrong magnetic order, or give one to a crystal that really has none."], "caution": "The crystal's structure or ground state is in some doubt; see the notes after the results.", "values": {"sites": {"Ir1": {"isomer_shift_mm_per_s": -1.14, "quadrupole_splitting_mm_per_s": -1.71, "Vzz_1e21_V_per_m2": -10.9, "asymmetry": 0.33, "Vzz_axis": "towards a neighbouring O", "contact_hyperfine_field_T": null}, "Ir2": {"isomer_shift_mm_per_s": -0.66, "quadrupole_splitting_mm_per_s": -2.42, "Vzz_1e21_V_per_m2": -14.2, "asymmetry": 0.81, "Vzz_axis": "at 65° to its shortest bond (to O)", "contact_hyperfine_field_T": null}}, "mean_isomer_shift_mm_per_s": -0.82}, "structure": {"cell": {"a": 10.878, "b": 6.293, "c": 5.288, "beta": 111.01}, "sites": [["Ca", "4i", 0.2787, 0, 0.8392], ["Ir", "2a", 0, 0, 0], ["Ir", "4h", 0, 0.2556, 0.5], ["O", "4i", 0.0979, 0, 0.4154], ["O", "4i", 0.4003, 0, 0.5577], ["O", "8j", 0.1051, 0.2216, 0.8951]], "relaxed_in": "r²SCAN", "starting_structure": "a calculated one from the Alexandria database"}, "ground_state": {"method": "r²SCAN", "program": "dft", "energy_above_hull_meV_per_atom": 55, "magnetic_order": "antiferromagnetic"}, "notes_on_the_results": {"notes": ["The parameters are for atoms at rest. Velocities are for the γ ray of 73 keV. The splitting has the sign of eQVzz, for the ground level's tabulated quadrupole moment Q of +751 mb (Stone, IAEA, INDC(NDS)-0833, 2021). A site's number counts its element's sites in the structure's order.", "At Ir1 the calculation gives a contact hyperfine field of size 15.9 T.", "At Ir2 the calculation gives a contact hyperfine field of size 31.3 T.", "By Löwdin's projections in the DFT code, Ir1's d orbitals hold 7.08 electrons, and dxy + dx²−y² − (dxz + dyz)/2 − dz² is −0.30, with z along the axis of Vzz; Ir2's d orbitals hold 7.05 electrons, and dxy + dx²−y² − (dxz + dyz)/2 − dz² is −0.08, with z along the axis of Vzz. These counts move charge from anions to cations, so they compare only between sites with like neighbours, and to about 0.03 electron. A positive imbalance makes Vzz more positive, but uneven p orbitals, which aren't counted, often outweigh it.", "The isomer shift is against Ir metal, from the density at the nucleus by a straight line that is fitted to the measured shifts of 7 sites. So few sites make the known error itself unsure, and five of them are complex ions, which we calculated in salts of our own choice.", "The remaining notes are on the crystal's structure and ground state.", "In its magnetic order, a distortion strains the crystal by up to 0.6% and shifts atoms by up to 0.02 Å, which is averaged out in the structure that is given.", "Without a U, the gap in r²SCAN of a compound with moments on an open d shell can be several times too narrow.", "We don't give the band gap with spin–orbit coupling, which is in doubt."]}, "run_times": {"this_property": ["r²SCAN single point with electric field gradients (26 atoms, 256 k-points, spin-polarised): 3.0 min on 16 vCPUs (Intel Xeon).", "r²SCAN single point (26 atoms, 256 k-points, spin-polarised): 3.3 min on 16 vCPUs (AMD EPYC).", "Together these used 1.7 vCPU-hours."]}}